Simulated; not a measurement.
{"formula": "Sr2RhIr", "space_group": "Cm", "property": "Mössbauer parameters", "of": {"nucleus": "193Ir"}, "method": {"name": "r²SCAN+rVV10", "program": "dft", "known_error": "These runs use the DFT code's usual PAW data, as the ground state did."}, "notes": ["The hyperfine field rests on the calculated magnetic order, leaves out its orbital and dipolar parts, which can be as large, and isn't given as a value. It has hardly been tested at this nucleus, and may be several times off.", "Spin–orbit coupling is left out, which can move the gradients at and beside Ir. In our tests it moved some heavy elements' by next to nothing, and Bi's in Bi₂Se₃ by over half.", "The gradients are those of the magnetic state, whose order, uneven filling of the orbitals or slight distortion can give a site a gradient or an asymmetry that the structure's symmetry forbids.", "The remaining notes are on the crystal's structure and ground state.", "The magnetic orders were compared without spin–orbit coupling, which is strong on Rh and Ir, and can change which is lowest.", "r²SCAN+rVV10 can give a metal moments that are too large, or that the real one lacks, and can choose the wrong order."], "caution": "The crystal's structure or ground state is in some doubt; see the notes after the results.", "values": {"sites": {"Ir": {"isomer_shift_mm_per_s": 2.36, "quadrupole_splitting_mm_per_s": 2.38, "Vzz_1e21_V_per_m2": 15.1, "asymmetry": 0.36, "Vzz_axis": "at 90° to its shortest bond (to Rh)", "contact_hyperfine_field_T": null}}}, "structure": {"cell": {"a": 7.513, "b": 4.271, "c": 8.501, "beta": 106.82}, "sites": [["Sr", "2a", 0, 0, 0], ["Sr", "2a", 0.1623, 0, 0.4961], ["Rh", "2a", 0.4181, 0, 0.2477], ["Ir", "2a", 0.7441, 0, 0.2484]], "relaxed_in": "r²SCAN+rVV10", "starting_structure": "a calculated one from the Alexandria database"}, "ground_state": {"method": "r²SCAN+rVV10", "program": "dft", "energy_above_hull_meV_per_atom": 59, "magnetic_order": "antiferromagnetic", "kind_of_order_is_decided_in_this_method": false}, "notes_on_the_results": {"notes": ["The parameters are for atoms at rest. Velocities are for the γ ray of 73 keV. The splitting has the sign of eQVzz, for the ground level's tabulated quadrupole moment Q of +751 mb (Stone, IAEA, INDC(NDS)-0833, 2021).", "At Ir the calculation gives a contact hyperfine field of size 0.1 T.", "By Löwdin's projections in the DFT code, Ir's d orbitals hold 8.00 electrons, and dxy + dx²−y² − (dxz + dyz)/2 − dz² is −0.22, with z along the axis of Vzz. These counts move charge from anions to cations, so they compare only between sites with like neighbours, and to about 0.03 electron. A positive imbalance makes Vzz more positive, but uneven p orbitals, which aren't counted, often outweigh it.", "The isomer shift is against Ir metal, from the density at the nucleus by a straight line that is fitted to the measured shifts of 7 sites. So few sites make the known error itself unsure, and five of them are complex ions, which we calculated in salts of our own choice.", "The remaining notes are on the crystal's structure and ground state.", "The crystal's structure is within 0.1 Å of space group R3m.", "The magnetic order is undecided, since the lowest states are too close to rank with confidence."]}, "run_times": {"this_property": ["r²SCAN+rVV10 single point with electric field gradients (8 atoms, 1,600 k-points, spin-polarised): 74 s on 16 vCPUs (AMD EPYC).", "r²SCAN+rVV10 single point with electric field gradients on a coarser k-mesh as a check (8 atoms, 810 k-points, spin-polarised): 2.8 min on 16 vCPUs (Intel Xeon).", "r²SCAN+rVV10 single point (8 atoms, 960 k-points, spin-polarised): 3.2 min on 16 vCPUs (AMD EPYC).", "Together these used 1.9 vCPU-hours."]}}